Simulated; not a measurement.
{"property": "hyperfine couplings of a paramagnetic defect, as ESR and ENDOR would see them", "host": "monoclinic HfO₂", "formula": "HfO2", "defect": "Fe on a site of Hf", "symbol": "Fe_Hf", "charge": 1, "spin_S": "5/2", "method": "Every coupling is calculated by DFT, and not measured, in the plane-wave PAW program VASP 6.6.1 (a patched build), with the tensors as in Szász, Hornos, Marsman and Gali (Phys. Rev. B 88, 075202). Each is under its method's name: the screened hybrid HSE06; DD-PBE0, an unscreened hybrid with a share of 1/ε∞ = 0.22 of exact exchange (with ε∞ from r²SCAN in our DFT code); the meta-GGA r²SCAN; or the GGA PBEsol. With less exact exchange a trapped carrier tends to spread further. The cell has 144 sites, on r²SCAN's lattice from our DFT code, with the Γ point alone, a cutoff of 400 eV and the PAW files Fe_pv, Hf_sv and O. The starting structure and the spin came from an earlier search over sites, shapes and spins, in r²SCAN and HSE06 in our DFT code. HSE06 relaxed it at that spin, aiming at forces under 0.05 eV/Å. Each method was then made self-consistent at that one structure and spin, from HSE06's orbitals. The contact term includes VASP's perturbative term for the core's polarisation at Fe and O, which VASP finds with a GGA's potential in every method. It leaves out the frozen core's polarisation at Hf. No quadrupole coupling is given for Hf, as the field gradient there depends too much on the PAW file or on spin–orbit coupling. No zero-field splitting is given, since this method can't give one for spins on heavier atoms or on separate anions. The calculation is scalar-relativistic, with no spin–orbit coupling, and so has no g shift and no orbital term. It has no vibrations either. Nuclear spins, moments and abundances are from EasySpin's table, after Stone (IAEA INDC(NDS)-0658 and 0650).", "lab_check": "For transition-metal guests' own nuclei, the method missed its check against 28 measured couplings: HSE06's median error in a coupling's size was 39%, with 8 within 30%. DD-PBE0's was 39%, r²SCAN's 51% and PBEsol's 48%. Even the 16 d³ and d⁵ ions of V to Fe, which have little orbital moment, were all too small in size in HSE06, by 30 to 57%. The 5 d⁷ and d⁸ ions of Co, Ni and Cu, whose orbital term is left out, were all too large, by 15 to 216%. For nuclei other than transition-metal guests' own, the method passed its check against 73 measured couplings of 45 centres: HSE06's median error in a coupling's size was 7%, with 65 within 30%. DD-PBE0's was 7%, r²SCAN's 10% and PBEsol's 19%. HSE06's median error in 16 measured quadrupole couplings' sizes was 8%, and 58 of 71 centres had the point group of their source's model. Signs weren't checked, and many of the measured values were read from abstracts or from others' tables. Another 8 measured centres have no finished calculation.", "known_error": "In tests in HSE06 on a few centres, the largest coupling of the atom with the most spin changed by up to 7% in a cell twice as large (5 centres, in SiC, AlN, Si₃N₄ and HfO₂), by up to 3% with a higher cutoff and finer grids (9 centres), and by under 1% when relaxed further (10). In the first two of those tests, weaker couplings changed by up to 11% and 6%. All of those were at the Γ point. For five more centres in smaller cells of InGaZnO₄, In₂O₃ and ZnO, three of them at a mean-value point, the higher cutoff and finer grids changed none by over 4%. In narrower gaps the spin reaches further, and the errors are larger: for Se⁺ in Si, in PBEsol, 512 sites on a mesh changed the nearest Si's coupling by about 20%, and a weaker one by over a factor of two. Each PAW file was tested on a few small radicals or free ions, against all-electron X2C in PySCF in the same functional, with the coupling's operator by our own code. Each isotope below has VASP's error in a for the worst test with s-like spin, and for the worst with pure p or d spin, whose a comes from polarisation alone, where there was such a test. Those errors are percentages of the all-electron HSE06 value, and a positive one lies on the side away from zero. With p or d spin, much of r²SCAN's and PBEsol's difference from HSE06 in a is this error in the core's treatment, so b and the atoms' spins compare the functionals more fairly. The field gradients weren't tested in that way. Quadrupole couplings of B, Zn, Ga, Ge and In may be somewhat off. Searching 47 defects again, with three times the random moves, found a state that was over 0.1 eV lower at 5 of their 154 stable charges (3%), all in oxides.", "definitions": "Couplings are for H = S·A·I, with the state's whole spin S, and include the sign of the isotope's magnetic moment. The isotropic part a is the contact term. The axial part b is half of the dipolar principal value of largest size, so an axial tensor has a + 2b along its axis and a − b across it. At g = 2, 28.0 MHz splits a line by 1 mT. Vzz is the electric field gradient's principal value of largest size, and η is |Vxx − Vyy|/|Vzz|. In the methods other than HSE06, b and Vzz are from the principal values whose axes lie nearest to HSE06's. An atom's spin is the net spin, in electrons, of all the space that is nearer to it than to any other atom, so a vacancy's is shared among its neighbours. The parts by angular momentum are those within its PAW sphere, which misses much of a diffuse orbital and can take in some of a neighbour's. Places are in Å from the defect's middle. They and the axes are in the Cartesian frame of the primitive cell below. A small v is a vacancy.", "notes": ["Another state, with S = 3/2, was relaxed too, and in HSE06 lies 0.24 eV above this one.", "In PBEsol a level is partly filled, or a filled one lies above an empty one, so there the state isn't a gapped ground state at this spin.", "Spin lies in the d shell of Fe. Except in high-spin d⁵ and octahedral d³, the missing orbital term can change its couplings by up to a factor of three, or even their sign."], "structure_in_HSE06": {"in_words": "One Fe lies 0.36 Å from a 7-fold site of Hf, with 6 O at 1.80 to 2.21 Å.", "atoms_as_element_x_y_z_spin": ["Fe 0.00 0.00 0.00 3.70", "O 1.59 0.84 0.00 0.12", "O 0.69 -0.81 1.54 -0.02", "O -0.69 1.07 -1.52 0.02", "O -1.49 -1.21 0.59 -0.01", "O -1.14 1.39 0.99 0.12", "O 1.11 -1.62 -1.00 0.94", "O -1.26 -1.45 -2.11 0.01"]}, "spin_on_all_atoms_by_element": {"HSE06": {"Fe": 3.7, "Hf": 0.0, "O": 1.3}, "DD-PBE0": {"Fe": 3.65, "Hf": 0.0, "O": 1.35}, "r²SCAN": {"Fe": 3.49, "Hf": 0.0, "O": 1.51}, "PBEsol": {"Fe": 3.25, "Hf": 0.01, "O": 1.74}}, "isotopes": {"⁵⁷Fe": {"I": "1/2", "γ/2π_MHz/T": 1.379, "natural_abundance_percent": 2.119, "tests_on_radicals": {"with pure d spin": {"all_electron_a_in_HSE06_MHz": -40.0, "VASP's_error_percent": {"HSE06": -3, "r²SCAN": 23, "PBEsol": 2}}}}, "¹⁷O": {"I": "5/2", "γ/2π_MHz/T": -5.774, "Q_barn": -0.0256, "natural_abundance_percent": 0.038, "tests_on_radicals": {"with s-like spin": {"all_electron_a_in_HSE06_MHz": -275, "VASP's_error_percent": {"HSE06": 3, "r²SCAN": 15, "PBEsol": 6}}, "with pure p spin": {"all_electron_a_in_HSE06_MHz": -58.8, "VASP's_error_percent": {"HSE06": 5, "r²SCAN": 69, "PBEsol": 19}}, "VASP's_error_in_b_in_HSE06_percent": 2}}, "¹⁷⁷Hf": {"I": "7/2", "γ/2π_MHz/T": 1.728, "Q_barn": 3.37, "natural_abundance_percent": 18.6, "tests_on_radicals": {"with pure d spin": "none", "with s-like spin": {"all_electron_a_in_HSE06_MHz": 511, "VASP's_error_percent": {"HSE06": 10, "r²SCAN": 10, "PBEsol": 12}}, "VASP's_error_in_b_in_HSE06_percent": -7}}}, "about_the_shells": "No symmetry was imposed on the runs. The approximate point group has those of the crystal's operations that keep the nearby atoms within 0.07 Å (0.2 Å in a flexible network, if its bonds match), and the main spins and their couplings within 15%, in HSE06 or on a mesh if one was run. Spins and tensors are averaged over it, since the supercell and its k-point often have less symmetry than the defect. Where they split like nuclei by more than that, the group found is too low. A shell is the nuclei of one element that lie about as far from the defect's middle and whose principal values match within about 5% of the largest, by symmetry or by chance. Its values are their mean, and its place, neighbours and axis are those of one of them. Only the defect's own atoms, those with the most spin and the most strongly coupled are given, and none that lies nearly as close to the defect's image in the next cell. The values are for one frozen structure, whose spin can be gathered on fewer atoms than ESR finds. A real centre that hops or tunnels between like distortions shows their average, and one on another of the host's sites may differ.", "approximate_point_group": "C1", "shells": [{"nucleus": "⁵⁷Fe", "count": 1, "role": "the defect's own and the one with the most spin in HSE06", "place_Å": "0.00 0.00 0.00", "neighbours": "6 O at 1.80 to 2.21 Å", "spin_on_each_atom": {"HSE06": 3.704, "DD-PBE0": 3.646, "r²SCAN": 3.49, "PBEsol": 3.252}, "spin_in_its_sphere_in_HSE06": {"s": 0.023, "p": 0.026, "d": 3.619}, "isotropic_a_MHz": {"HSE06": -11.2, "DD-PBE0": -11.2, "r²SCAN": -9.09, "PBEsol": -9.93}, "core's_part_of_a_in_HSE06_MHz": -25.5, "axial_b_MHz": {"HSE06": 2.39, "DD-PBE0": 2.49, "r²SCAN": 2.59, "PBEsol": 2.86}, "principal_values_in_HSE06_MHz": [-13.9, -13.4, -6.45], "axis_of_b_in_HSE06": "-0.40 0.71 0.58"}, {"nucleus": "¹⁷O", "count": 1, "place_Å": "1.11 -1.62 -1.00", "from_the_nearest_atom_with_the_most_spin_Å": 2.21, "neighbours": "1 Fe at 2.21 Å and 2 Hf at 2.21 to 2.25 Å", "spin_on_each_atom": {"HSE06": 0.943, "DD-PBE0": 0.932, "r²SCAN": 0.874, "PBEsol": 0.718}, "spin_in_its_sphere_in_HSE06": {"s": 0.018, "p": 0.747}, "isotropic_a_MHz": {"HSE06": -18.5, "DD-PBE0": -18.1, "r²SCAN": -29.4, "PBEsol": -14.7}, "core's_part_of_a_in_HSE06_MHz": 23.6, "axial_b_MHz": {"HSE06": -24.3, "DD-PBE0": -24.0, "r²SCAN": -22.0, "PBEsol": -16.2}, "principal_values_in_HSE06_MHz": [-67.1, 9.89, 1.64], "axis_of_b_in_HSE06": "0.53 0.68 -0.50", "quadrupole_coupling_eQVzz/h_MHz": {"HSE06": -14.5, "DD-PBE0": -14.3, "r²SCAN": -12.9, "PBEsol": -8.84}, "η_in_HSE06": 0.19}, {"nucleus": "¹⁷O", "count": 1, "place_Å": "-1.14 1.39 0.99", "from_the_nearest_atom_with_the_most_spin_Å": 2.05, "neighbours": "1 Fe at 2.05 Å and 3 Hf at 2.10 to 2.22 Å", "spin_on_each_atom": {"HSE06": 0.12, "DD-PBE0": 0.122, "r²SCAN": 0.128, "PBEsol": 0.129}, "spin_in_its_sphere_in_HSE06": {"s": 0.008, "p": 0.098}, "isotropic_a_MHz": {"HSE06": -13.6, "DD-PBE0": -13.5, "r²SCAN": -14.9, "PBEsol": -12.7}, "core's_part_of_a_in_HSE06_MHz": 3.17, "axial_b_MHz": {"HSE06": -3.54, "DD-PBE0": -3.56, "r²SCAN": -3.54, "PBEsol": -3.08}, "principal_values_in_HSE06_MHz": [-20.7, -10.2, -9.97], "axis_of_b_in_HSE06": "-0.56 0.69 0.45", "quadrupole_coupling_eQVzz/h_MHz": {"HSE06": -1.81, "DD-PBE0": -1.84, "r²SCAN": -1.82, "PBEsol": -1.69}, "η_in_HSE06": 0.3}, {"nucleus": "¹⁷O", "count": 1, "place_Å": "1.59 0.84 0.00", "from_the_nearest_atom_with_the_most_spin_Å": 1.8, "neighbours": "1 Fe at 1.80 Å and 2 Hf at 2.15 to 2.19 Å", "spin_on_each_atom": {"HSE06": 0.121, "DD-PBE0": 0.137, "r²SCAN": 0.177, "PBEsol": 0.228}, "spin_in_its_sphere_in_HSE06": {"s": 0.004, "p": 0.092}, "isotropic_a_MHz": {"HSE06": -6.53, "DD-PBE0": -6.26, "r²SCAN": -8.24, "PBEsol": -4.4}, "core's_part_of_a_in_HSE06_MHz": 3.3, "axial_b_MHz": {"HSE06": -4.16, "DD-PBE0": -4.26, "r²SCAN": -4.43, "PBEsol": -4.55}, "principal_values_in_HSE06_MHz": [-14.8, -6.01, 1.27], "quadrupole_coupling_eQVzz/h_MHz": {"HSE06": -5.31, "DD-PBE0": -5.1, "r²SCAN": -4.4, "PBEsol": -3.67}, "η_in_HSE06": 0.22}, {"nucleus": "¹⁷O", "count": 1, "place_Å": "0.69 -0.81 1.54", "from_the_nearest_atom_with_the_most_spin_Å": 1.87, "neighbours": "1 Fe at 1.87 Å and 2 Hf at 2.09 to 2.10 Å", "spin_on_each_atom": {"HSE06": -0.024, "DD-PBE0": -0.005, "r²SCAN": 0.049, "PBEsol": 0.1}, "spin_in_its_sphere_in_HSE06": {"s": 0.001, "p": -0.027}, "isotropic_a_MHz": {"HSE06": -3.05, "DD-PBE0": -3.05, "r²SCAN": -4.11, "PBEsol": -2.65}, "core's_part_of_a_in_HSE06_MHz": -0.72, "axial_b_MHz": {"HSE06": 4.02, "DD-PBE0": 3.71, "r²SCAN": 2.86, "PBEsol": 2.48}, "principal_values_in_HSE06_MHz": [-10.4, 4.98, -3.71], "quadrupole_coupling_eQVzz/h_MHz": {"HSE06": -5.86, "DD-PBE0": -5.63, "r²SCAN": -4.72, "PBEsol": -3.92}, "η_in_HSE06": 0.16}, {"nucleus": "¹⁷O", "count": 1, "place_Å": "-0.69 1.07 -1.52", "from_the_nearest_atom_with_the_most_spin_Å": 1.98, "neighbours": "1 Fe at 1.98 Å and 3 Hf at 2.18 to 2.46 Å", "spin_on_each_atom": {"HSE06": 0.018, "DD-PBE0": 0.024, "r²SCAN": 0.041, "PBEsol": 0.073}, "spin_in_its_sphere_in_HSE06": {"s": 0.002, "p": 0.009}, "isotropic_a_MHz": {"HSE06": -4.08, "DD-PBE0": -3.95, "r²SCAN": -4.71, "PBEsol": -3.38}, "core's_part_of_a_in_HSE06_MHz": 0.36, "axial_b_MHz": {"HSE06": 1.59, "DD-PBE0": 1.54, "r²SCAN": 1.47, "PBEsol": 1.34}, "principal_values_in_HSE06_MHz": [-6.15, -5.18, -0.9], "axis_of_b_in_HSE06": "0.54 -0.55 0.64", "quadrupole_coupling_eQVzz/h_MHz": {"HSE06": -4.29, "DD-PBE0": -4.22, "r²SCAN": -3.92, "PBEsol": -3.33}, "η_in_HSE06": 0.14}, {"nucleus": "¹⁷O", "count": 1, "place_Å": "1.57 -0.89 -3.58", "from_the_nearest_atom_with_the_most_spin_Å": 4.01, "neighbours": "3 Hf at 2.04 to 2.17 Å", "spin_on_each_atom": {"HSE06": 0.043, "DD-PBE0": 0.046, "r²SCAN": 0.06, "PBEsol": 0.078}, "spin_in_its_sphere_in_HSE06": {"s": 0.002, "p": 0.04}, "isotropic_a_MHz": {"HSE06": -1.95, "DD-PBE0": -1.91, "r²SCAN": -2.56, "PBEsol": -1.43}, "core's_part_of_a_in_HSE06_MHz": 1.29, "axial_b_MHz": {"HSE06": -1.68, "DD-PBE0": -1.77, "r²SCAN": -2.18, "PBEsol": -2.56}, "principal_values_in_HSE06_MHz": [-5.31, -0.32, -0.22], "axis_of_b_in_HSE06": "-0.22 0.09 0.97", "quadrupole_coupling_eQVzz/h_MHz": {"HSE06": 1.3, "DD-PBE0": 1.28, "r²SCAN": 1.22, "PBEsol": 1.14}, "η_in_HSE06": 0.83}, {"nucleus": "¹⁷⁷Hf", "count": 1, "place_Å": "2.47 0.23 1.91", "from_the_nearest_atom_with_the_most_spin_Å": 3.13, "neighbours": "7 O at 2.04 to 2.25 Å", "spin_on_each_atom": {"HSE06": 0.001, "DD-PBE0": 0.001, "r²SCAN": 0.0, "PBEsol": 0.002}, "spin_in_its_sphere_in_HSE06": {"d": -0.001}, "isotropic_a_MHz": {"HSE06": 3.53, "DD-PBE0": 3.5, "r²SCAN": 3.09, "PBEsol": 3.35}, "axial_b_MHz": {"HSE06": 0.4, "DD-PBE0": 0.4, "r²SCAN": 0.4, "PBEsol": 0.47}, "principal_values_in_HSE06_MHz": [4.33, 3.36, 2.9], "axis_of_b_in_HSE06": "0.72 0.05 0.69"}], "agreement_between_methods": {"about": "Each is against HSE06. The overlap is 1 − Σ|s − s′|/Σ(|s| + |s′|) over all atoms, and is 1 where their spins are the same. The counts and the mean are over the shells above that have a principal value of 5 MHz or more in HSE06, and the mean is of the changes' sizes, in the principal value whose axis lies nearest to that of HSE06's largest. DD-PBE0 has nearly HSE06's share of exact exchange in this host, so their agreement is little test.", "DD-PBE0": {"overlap_of_the_atoms'_spins": 0.99, "shells_with_the_same_sign_of_a": "7 of 7", "same_strongest_shell": true, "mean_change_in_the_largest_principal_value_percent": 1}, "r²SCAN": {"overlap_of_the_atoms'_spins": 0.94, "shells_with_the_same_sign_of_a": "7 of 7", "same_strongest_shell": true, "mean_change_in_the_largest_principal_value_percent": 13}, "PBEsol": {"overlap_of_the_atoms'_spins": 0.87, "shells_with_the_same_sign_of_a": "7 of 7", "same_strongest_shell": true, "mean_change_in_the_largest_principal_value_percent": 13}}, "host_crystal": {"space_group": "P2_1/c", "primitive_cell_Å": ["5.1136 0.0000 -0.0068", "0.0000 5.1816 0.0000", "-0.8647 0.0000 5.2237"], "supercell_matrix": [[-1, 2, -1], [1, 2, 1], [2, -1, -1]], "nearest_image_Å": 12.4}, "run_times": ["a rough start in PBEsol or PBEsol+U, an HSE06 relaxation, and the couplings in HSE06 and then in the three other methods, in VASP (144 atoms): 21,995 s on 16 vCPUs (AMD EPYC).", "a rough start in PBEsol or PBEsol+U and an HSE06 relaxation of the other state, in VASP (144 atoms): 12,339 s on 16 vCPUs (AMD EPYC)."]}